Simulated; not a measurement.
{"formula": "Tl6SI2Cl2", "space_group": "C2/m", "property": "orbital make-up of the electronic states", "method": {"name": "r²SCAN+rVV10, with Löwdin's projections of the states", "program": "our DFT code", "known_error": "In our tests on 61 crystals, our DFT code and VASP agreed within 0.05 eV on a centre and 1 point on a share nine times in ten, but another choice of orbitals often changes a share by 10 to 60% of itself, and typically moves a centre by 0.1 eV, or by 0.3 for an early metal's d and 0.7 for a metal's p."}, "notes": ["Our DFT code projects the states on free atoms' orbitals, made orthogonal by Löwdin's method, and our own script averages over energy, so counts and shares are approximate.", "A shell's centre is the mean energy of the middle 80% of its filled states, over all its element's atoms, and its marks are the means around their 10% and 90% points. Its count includes its share of the bonds, so a formally empty shell has one too.", "Energies are from the valence-band top, and states are counted down to −17 eV. A shell may have gaps between its marks, so its centre is a mean and needn't be a level. Weight in a distant band can pull a mark far out, and the centre too.", "The shares of the highest filled and the lowest empty state are means over any states that are degenerate with them. Those within 0.3 eV can differ, since a flatter band nearby can outweigh that state.", "The rest of the states lies in shells that aren't named, such as most elements' outer s, or in no orbital, as between the atoms.", "These states are calculated without spin–orbit coupling, which would split I 5p and Tl 6p.", "The remaining notes are on the crystal's structure and ground state.", "Without spin–orbit coupling, the gap in r²SCAN+rVV10 of a halide of Tl or Pb is typically about 10% too narrow.", "With spin–orbit coupling a gap in r²SCAN+rVV10 is usually too narrow, so it needn't be nearer the real one than the gap without."], "values": {"filled_shells": {"Tl 6s": {"electrons_per_atom": 1.8, "centre_eV": -4.44, "lower_mark_eV": -6.1, "upper_mark_eV": -1.0}, "Tl 6p": {"electrons_per_atom": 1.0, "centre_eV": null, "lower_mark_eV": null, "upper_mark_eV": -0.9}, "S 3p": {"electrons_per_atom": 4.6, "centre_eV": -1.71, "lower_mark_eV": -5.2, "upper_mark_eV": -0.5}, "I 5p": {"electrons_per_atom": 5.2, "centre_eV": -2.01, "lower_mark_eV": -4.1, "upper_mark_eV": -0.9}, "Cl 3p": {"electrons_per_atom": 5.4, "centre_eV": -2.83, "lower_mark_eV": -4.9, "upper_mark_eV": -1.8}}, "shares_within_0.3_eV_of_the_valence_band_top_percent": {"S 3p": 30, "Tl 6s": 30, "I 5p": 25, "Tl 6p": 10, "Cl 3p": 4, "the rest": 2}, "shares_within_0.3_eV_of_the_conduction_band_bottom_percent": {"Tl 6p": 76, "Tl 6s": 7, "Cl 3p": 2, "I 5p": 2, "S 3p": 1, "the rest": 11}, "shares_of_the_highest_filled_state_percent": {"Tl 6s": 36, "S 3p": 29, "I 5p": 25, "Tl 6p": 6, "Cl 3p": 2, "the rest": 1}, "shares_of_the_lowest_empty_state_percent": {"Tl 6p": 77, "Tl 6s": 7, "Cl 3p": 2, "I 5p": 1, "the rest": 12}}, "structure": {"cell": {"a": 6.882, "b": 14.196, "c": 8.287, "beta": 114.74}, "sites": [["Tl", "4i", 0.2693, 0, 0.8167], ["Tl", "8j", 0.1926, 0.3585, 0.7516], ["S", "2a", 0, 0, 0], ["I", "4h", 0, 0.1513, 0.5], ["Cl", "4g", 0, 0.2839, 0]], "relaxed_in": "r²SCAN+rVV10", "starting_structure": "a calculated one from the Alexandria database"}, "ground_state": {"method": "r²SCAN+rVV10", "program": "our DFT code", "energy_above_hull_meV_per_atom": 52, "magnetic_order": "none"}, "notes_on_the_results": {"notes": ["Part of Tl 6p lies far down, among the s bands, which pull its lower mark down to −12.9 eV, and can pull its centre too, which comes out at −4.11 eV, so neither is given as a value."]}, "run_times": {"this_property": ["Our DFT code, r²SCAN+rVV10 single point with density of states (11 atoms, 100 k-points, 800-point k-mesh for the density of states): 77 s on 16 vCPUs (Intel Xeon)."]}}